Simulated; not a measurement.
{"what": "The least recoil energy that knocks F off a surface, as in sputtering and in the ion step of plasma atomic layer etching", "surface": "fluorinated monoclinic HfO₂(001), with 7.6 bridging F per nm²", "kick": "It's given to the F atom, 50° from the outward normal, towards one azimuth that was drawn at random from those with no atom straight ahead.", "series": "Other records change the material, its ending, the modifier, its coverage, the kicked atoms or the angle.", "method": "Born–Oppenheimer molecular dynamics in plane-wave PAW DFT, with r²SCAN in VASP, a cutoff of 400 eV and no dipole correction. It has Γ alone, Gaussian smearing of 0.08 eV, whose free energy it follows, and the PAW files F, Hf_pv and O.", "search": "The kicked atoms are given one common velocity, and the rest start still, at 0 K. Velocity Verlet moves them on VASP's forces, with no thermostat and a time step that keeps each move under about 0.1 Å. As bonds stretch, the electrons are solved again from spin-polarised starts, and a lower state is taken. A trial near the threshold then goes back to about where that state became the lower. The energy that it still gains is added to the outward motion of the kicked atoms and their ligands. A trial ends once the leading atom has turned back, or has come clear, with whatever it carries, by 2.5 Å more than the covalent radii's sum and at least 4 Å, or by 0.8 Å less once it's over the whole slab and pulled by under 0.2 eV/Å. One that does neither in 1.6 ps or 700 steps, or that nears the slab's next image, counts as not leaving. One that is clear counts as leaving if it has energy to spare. That is its kinetic energy along the normal, less the binding that remains and the numerical drift of the total energy, of which a hot molecule, or one with atoms that weren't kicked, is charged only its rise's share. The binding comes from the slab and the fragment calculated apart, each neutral and as it stands. Kicks are tried until one that takes it off and one that doesn't lie within 6%. That assumes that a stronger kick never does less, which can fail where the atom runs into others or can take them with it. Where that seemed likely, a weaker kick was tried too.", "limits": "This is one site and one direction, and counts only the first flight. What leaves is taken to be neutral, and the electrons stay in their lowest state that was found. Their total spin is free to change, which a real flight may be too quick for, and would then cost more. There are no vibrations, which would spread the threshold, and no spin–orbit coupling, which would lower it for a heavy open-shell atom. It isn't the ion energy at which sputtering begins, since an ion passes on only part of its energy, and that has to be turned outwards.", "check_against_measurements": "Three thresholds in r²SCAN were checked against electron-beam damage. A threshold's largest part is the energy to free an atom, which was checked by 24 elements' cohesive energies, without zero-point or spin–orbit terms. In r²SCAN those are a mean of 0.36 eV (6%) off, and the differences between elements 0.51 eV (25%), of which 94% have the right sign. The three thresholds meet the marks that were set beforehand, and those differences miss theirs, of 20%. Neither check has a surface of this sort, so it's unchecked.", "slab": "Hf₃₂F₁₆O₅₆, over 106 Å². The slab was cut from the bulk crystal, with 4 trilayers, of which the lowest is held. Water was split on it, at places that were sought with the learned potential PET-MAD and ranked in r²SCAN+rVV10, and each OH was then replaced by F. Its back has the same ending, which is held too. A form in which half of the F have changed places with O is lower by about 0.01 eV for each F. A search found a rearranged form of the unmodified surface that r²SCAN+rVV10 puts 0.20 eV a cell lower, which wasn't used. Its lattice is r²SCAN+rVV10's, from our DFT code. Its free atoms were relaxed in r²SCAN in VASP, to a largest force of 0.04 eV/Å.", "threshold_in_r²SCAN": {"eV": 13.6, "between_eV": [13.13, 13.85], "found": "where the spare energy vanishes, by interpolation", "the_F_leaves_just_above_it_as": "F", "ratio_to_the_frozen_removal_energy": 1.85, "note": "After a kick of 13.13 eV, F comes clear, but too slowly along the normal to get away. It then still has 4.2 eV of sideways motion, and wasn't followed further, so it might bounce off, and a kick under this threshold remove it in the end."}, "the_kicked_atoms": {"about": "In r²SCAN, before the kick. Bonds are judged by distance, up to 1.25 times the covalent radii's sum, but none is counted between a compound's cations, and only one for an H on a non-metal. Bader's charges scatter by about 0.1 e between like atoms.", "kicked_mass_Da": 19.0, "depth_of_the_F_under_the_highest_atom_Å": 0.0, "bonds_to_the_rest_Å": {"F–Hf": [2.08, 2.12]}, "Bader_charges_e": {"the_kicked_F": -0.73, "mean_of_the_atoms_that_hold_it": {"Hf": 2.65}}, "the_slab's_gap_on_these_k_points_eV": 4.82}, "frozen_removal_energy": {"about": "The energy to take the kicked atoms far away with every atom frozen, theirs and the slab's, as single points on the r²SCAN structure. The slab and the free atoms are each neutral, and each the lowest that a few starting spins led to. The other methods start from r²SCAN's electronic states, and only rVV10 has long-range dispersion. Nothing relaxes, so it's more than a desorption energy.", "eV": {"r²SCAN": 7.33, "r²SCAN+rVV10": 7.41, "PBEsol": 7.58, "RPBE": 6.78, "HSE06": 7.09}, "the_methods": "agree that it costs energy", "spread_eV": 0.8, "spread_%_of_r²SCAN's": 11.0, "moments_in_r²SCAN_μB": {"free F": 1, "the slab that is left": 1.0}}, "trials_in_r²SCAN": [{"kick_eV": 13.13, "outcome": "F comes clear, but would fall back", "after_fs": 69, "steps_calculated": 67, "highest_rise_Å": 3.45, "kinetic_energy_along_the_normal_eV": 1.38, "binding_that_remains_eV": 1.52, "spare_eV": -0.14, "gained_by_changes_of_spin_state_eV": 0.01, "drift_of_the_total_energy_%_of_the_kick": 0.1}, {"kick_eV": 13.85, "outcome": "F leaves", "after_fs": 64, "steps_calculated": 66, "highest_rise_Å": 3.45, "kinetic_energy_along_the_normal_eV": 1.7, "binding_that_remains_eV": 1.56, "spare_eV": 0.09, "gained_by_changes_of_spin_state_eV": 0.04, "drift_of_the_total_energy_%_of_the_kick": 0.4}, {"kick_eV": 14.82, "outcome": "F leaves", "after_fs": 60, "steps_calculated": 65, "highest_rise_Å": 3.45, "kinetic_energy_along_the_normal_eV": 2.15, "binding_that_remains_eV": 1.51, "spare_eV": 0.59, "gained_by_changes_of_spin_state_eV": 0.01, "drift_of_the_total_energy_%_of_the_kick": 0.3}, {"kick_eV": 16.44, "outcome": "F leaves", "after_fs": 54, "steps_calculated": 64, "highest_rise_Å": 3.46, "kinetic_energy_along_the_normal_eV": 2.86, "binding_that_remains_eV": 1.5, "spare_eV": 1.32, "gained_by_changes_of_spin_state_eV": 0.02, "drift_of_the_total_energy_%_of_the_kick": 0.2}], "the_slowest_flight_that_left": {"about": "In r²SCAN, after the kick of 13.85 eV. The rise, the kinetic energy and the pull are along the normal, for the centre of mass of the kicked atoms with any ligands that hung on them, less any that have broken away. Their moment is that within the PAW spheres, which hold only part of it.", "columns": ["fs", "rise_Å", "kinetic_energy_eV", "the_cell's_potential_energy_eV", "pull_back_eV_per_Å", "moment_μB"], "rows": [[6.95, 0.51, 4.84, 1.47, 2.51, 0.0], [14.51, 1.01, 3.78, 3.63, 1.57, 0.0], [22.83, 1.5, 3.16, 4.87, 1.14, 0.0], [32.76, 2.04, 2.57, 5.69, 1.08, 0.0], [43.23, 2.55, 2.08, 6.37, 0.82, 0.0], [54.14, 3.03, 1.83, 6.84, 0.34, 0.28]], "hardest_pull_eV_per_Å": 2.55, "at_a_rise_of_Å": 0.46, "as_F_comes_clear": {"angle_from_the_normal_deg": 59, "kinetic_energy_of_its_sideways_motion_eV": 4.63, "kinetic_energy_of_the_slab_eV": 0.6, "largest_move_of_an_atom_of_the_slab_Å": 0.43}}, "least_energy_of_a_particle_that_could_give_the_kick": {"about": "By the kinematics of one elastic head-on collision, from the r²SCAN threshold. They hold only for one direct hit from behind the atom, as by an electron that has crossed a thin foil, and aren't thresholds for a plasma's ions.", "an_ion_eV": {"He": 23.6, "Ne": 13.6, "Ar": 15.5, "Kr": 22.5, "Xe": 30.7}, "an_electron_keV": 106.0}, "tests_of_the_method": {"The frozen removal energy in r²SCAN on a shifted 2×2 mesh": {"eV": 7.34, "difference_eV": 0.0, "difference_%": 0.1}}, "structure": {"about": "In Å, with atoms counted from 0.", "cell": [[10.179, 0.0, 0.0], [0.0, 10.368, 0.0], [0.0, 0.0, 24.4]], "symbols": ["F", "F", "F", "F", "O", "O", "O", "O", "F", "F", "F", "F", "Hf", "Hf", "Hf", "Hf", "Hf", "Hf", "Hf", "Hf", "O", "O", "O", "O", "O", "O", "O", "O", "O", "O", "O", "O", "O", "O", "O", "O", "Hf", "Hf", "Hf", "Hf", "Hf", "Hf", "Hf", "Hf", "O", "O", "O", "O", "O", "O", "O", "O", "O", "O", "O", "O", "O", "O", "O", "O", "Hf", "Hf", "Hf", "Hf", "Hf", "Hf", "Hf", "Hf", "O", "O", "O", "O", "O", "O", "O", "O", "O", "O", "O", "O", "O", "O", "O", "O", "Hf", "Hf", "Hf", "Hf", "Hf", "Hf", "Hf", "Hf", "F", "F", "F", "F", "O", "O", "O", "O", "F", "F", "F", "F"], "positions": [[4.031, 1.17, 2.0], [4.032, 6.354, 2.0], [9.121, 1.17, 2.0], [9.121, 6.354, 2.0], [4.256, 8.927, 2.235], [9.346, 8.927, 2.235], [4.256, 3.742, 2.235], [9.346, 3.743, 2.235], [6.488, 6.151, 2.609], [6.487, 0.966, 2.609], [1.398, 0.966, 2.609], [1.398, 6.151, 2.609], [8.123, 10.096, 3.149], [8.124, 4.912, 3.149], [3.034, 10.096, 3.149], [3.034, 4.912, 3.149], [0.0, 7.572, 3.374], [0.001, 2.387, 3.374], [5.09, 7.572, 3.374], [5.09, 2.387, 3.374], [6.765, 3.53, 3.748], [1.676, 8.714, 3.748], [1.676, 3.53, 3.748], [6.765, 8.714, 3.748], [8.695, 6.424, 4.466], [3.606, 1.24, 4.466], [8.695, 1.24, 4.466], [3.606, 6.424, 4.466], [9.116, 9.081, 4.772], [4.026, 9.08, 4.772], [9.116, 3.896, 4.772], [4.026, 3.896, 4.772], [5.937, 6.788, 5.261], [5.937, 1.603, 5.261], [0.847, 6.788, 5.261], [0.847, 1.603, 5.261], [2.455, 2.775, 5.661], [2.455, 7.959, 5.66], [7.545, 2.775, 5.66], [7.545, 7.959, 5.66], [9.798, 5.414, 6.113], [9.798, 0.23, 6.113], [4.709, 5.414, 6.113], [4.709, 0.23, 6.113], [1.268, 4.217, 6.449], [6.357, 4.217, 6.449], [1.268, 9.401, 6.449], [6.357, 9.401, 6.449], [8.232, 6.509, 7.042], [8.232, 1.325, 7.043], [3.143, 6.509, 7.043], [3.143, 1.325, 7.043], [3.614, 3.846, 7.347], [3.614, 9.03, 7.347], [8.704, 3.846, 7.347], [8.704, 9.03, 7.347], [0.397, 0.952, 7.949], [5.487, 0.952, 7.949], [5.487, 6.136, 7.949], [0.397, 6.136, 7.949], [2.049, 4.94, 8.28], [2.049, 10.124, 8.28], [7.139, 4.939, 8.28], [7.139, 10.124, 8.28], [9.386, 7.585, 8.732], [9.386, 2.401, 8.732], [4.297, 7.585, 8.732], [4.297, 2.401, 8.732], [0.824, 8.743, 9.12], [0.824, 3.559, 9.12], [5.914, 8.743, 9.12], [5.913, 3.559, 9.12], [2.722, 6.458, 9.623], [7.812, 6.458, 9.623], [2.722, 1.273, 9.623], [7.812, 1.274, 9.623], [3.157, 9.112, 9.92], [8.246, 3.928, 9.92], [3.157, 3.928, 9.92], [8.246, 9.112, 9.92], [5.063, 1.662, 10.661], [10.152, 1.663, 10.661], [10.153, 6.847, 10.661], [5.063, 6.847, 10.661], [6.748, 7.967, 11.01], [6.748, 2.783, 11.01], [1.659, 7.967, 11.01], [1.658, 2.783, 11.01], [3.708, 0.272, 11.246], [3.708, 5.456, 11.246], [8.798, 0.272, 11.246], [8.797, 5.456, 11.246], [0.27, 4.223, 11.743], [5.36, 9.408, 11.744], [0.27, 9.407, 11.743], [5.36, 4.223, 11.743], [2.487, 6.626, 12.159], [7.577, 6.626, 12.158], [2.487, 1.442, 12.158], [7.577, 1.441, 12.158], [7.804, 9.194, 12.373], [7.804, 4.01, 12.373], [2.715, 9.194, 12.372], [2.714, 4.01, 12.373]], "held_atoms": [0, 1, 2, 3, 4, 5, 6, 7, 8, 9, 10, 11, 12, 13, 14, 15, 16, 17, 18, 19, 20, 21, 22, 23, 24, 25, 26, 27], "kicked_atoms": [100], "direction_of_the_kick": [0.734, -0.218, 0.643], "moves_of_over_0.2_Å_by_the_end_of_the_trial_at_13.85_eV": {"O 79": [0.0, -0.06, 0.37], "F 93": [0.3, 0.05, 0.1], "F 94": [0.2, 0.24, -0.3], "O 97": [0.16, 0.17, 0.08], "O 99": [-0.13, -0.19, 0.0], "F 100": [4.7, -0.99, 3.45]}}, "run_times": ["r²SCAN relaxation in VASP (104 atoms): 489 s on 32 vCPUs (AMD EPYC).", "single point in VASP (r²SCAN), 8 runs (103 to 104 atoms): 113 to 1,232 s each on 32 vCPUs (AMD EPYC, Intel Xeon).", "single points of a free atom or molecule in VASP, in several spin states (r²SCAN) (1 atoms): 45 s on 16 vCPUs (AMD EPYC).", "a leg of a r²SCAN trajectory in VASP, 12 runs (104 atoms): 2,066 to 4,872 s each on 32 vCPUs (AMD EPYC, Intel Xeon).", "single points in VASP (r²SCAN, r²SCAN+rVV10, PBEsol, RPBE), 2 runs (103 to 104 atoms): 178 to 334 s each on 32 vCPUs (AMD EPYC).", "single points of a free atom or molecule in VASP, in several spin states (r²SCAN, r²SCAN+rVV10, PBEsol, RPBE) (1 atoms): 59 s on 16 vCPUs (AMD EPYC).", "r²SCAN single point in VASP, with Bader's charges by critic2 (104 atoms): 116 s on 32 vCPUs (AMD EPYC).", "single points in VASP (r²SCAN, HSE06), 2 runs (103 to 104 atoms): 668 to 1,249 s each on 32 vCPUs (AMD EPYC).", "single points of a free atom or molecule in VASP, in several spin states (r²SCAN, HSE06) (1 atoms): 47 s on 16 vCPUs (AMD EPYC)."]}